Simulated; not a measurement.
{"formula": "PdGa5", "space_group": "I4/mcm", "property": "Bader charges", "method": {"name": "r²SCAN, with Bader's analysis of the density", "program": "our DFT code", "known_error": "In our tests on over 100 crystals, our DFT code's and VASP's mean charges of an element differed by 0.01 e in the median, and by about 0.3 e at most, in perchlorates, where our DFT code's match a calculation with all the electrons."}, "notes": ["Sites are numbered by element in the order of the structure's list, and are given only where an element's atoms differ by 0.05 e or more.", "A Bader charge is not an oxidation state: in a salt it's usually smaller, and in an alloy it also counts how the atoms share the space.", "Our own script averages the atoms' charges, and gives any maximum of the density on a bond between two like atoms of a non-metal or metalloid to those atoms.", "Electrons between the atoms, as in an electride, count as an atom's unless the density has a maximum there."], "values": {"mean_charges_e": {"Pd": -0.89, "Ga": 0.18}, "charges_of_unlike_sites_e": {"Ga1": 0.25, "Ga2": 0.16}, "mean_basin_volumes_Å3": {"Pd": 18.5, "Ga": 16.8}}, "structure": {"cell": {"a": 6.434, "c": 9.916}, "sites": [["Pd", "4a", 0, 0, 0.25], ["Ga", "4c", 0, 0, 0], ["Ga", "16l", 0.1453, 0.6453, 0.1395]], "relaxed_in": "r²SCAN", "starting_structure": "a measured one from the Crystallography Open Database"}, "ground_state": {"method": "r²SCAN", "program": "our DFT code", "energy_above_hull_meV_per_atom": 12, "magnetic_order": "none"}, "run_times": {"this_property": ["Our DFT code, r²SCAN single point with Bader charges (12 atoms, 432 k-points): 32 s on 4 vCPUs (AMD EPYC)."]}}